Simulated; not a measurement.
{"series": "A free film of a compound in the phase polar orthorhombic (Pca2₁) with (111) faces, 6 layers of cations thick, at its crystal's own lattice, with 1 × (OH⁻ added on the polarisation's positive face and H⁺ added on its negative one) in the cell, doped with 1 × (1 Al for the host's cation and 1 interstitial H) in the cell", "what_changes": "the compound", "about": "These values are gathered from the members' own records, and the series may have further members that aren't given here. A pair of members is compared in the methods that have both. The methods disagree on it if two put it in opposite orders, each by more than any stated margin, and it's otherwise too close to tell if one is within that margin. Signs are counted likewise. A percentage is null where the mean size is within the margin. Agreement between methods doesn't show that they're right.", "quantities": [{"quantity": "the segregation energy from the middle to the top layer, in eV for each atom of the first-named dopant", "methods_and_checks": ["Single points, in VASP unless another code is named, on r²SCAN+rVV10 structures that the learned potential PET-MAD searched, at 0 K with static nuclei. One-shot HSE06 is HSE06's energy and levels on r²SCAN+rVV10's orbitals, without self-consistency. Each member is in the lowest form that was found to keep its phase and its dopants' depth, and their sites in those needn't be alike. r²SCAN+rVV10's segregation energies, against 4 estimated from annealed surfaces (Y in ZrO2 and Al2O3, Ca in MgO and Mg in Al2O3): 143% off on average (our mark is 50%), and 3 are too large in size; 4 of 4 have the right sign. This missed our marks. Their trends across dopants, and the solution energies, are unchecked. A search with twice the effort, from another seed, found a lower form, by over 0.05 eV a cell, in 3 of 35 of the dopants' depths that keep their phase. The largest gain was 1.05 eV a cell, or 70% of their mean solution energy."], "members": [{"member": "HfO2", "note": "Its record lists doubts. Its top is the polarisation's negative face.", "r²SCAN+rVV10": -1.249, "r²SCAN": -1.22, "PBEsol": -1.25, "LDA": -1.407, "one-shot HSE06": -1.29}, {"member": "ZrO2", "note": "Its record lists doubts. Its top is the polarisation's negative face.", "r²SCAN+rVV10": -1.149, "r²SCAN": -1.126, "PBEsol": -1.198, "LDA": -1.36, "one-shot HSE06": -1.24}], "agreement": {"margin": 0.03, "all methods": {"on_each_member's_sign": {"agree": 2, "disagree": 0}, "on_each_pair's_order": {"agree": 1, "disagree": 0}}, "r²SCAN against r²SCAN+rVV10": {"on_each_member's_sign": {"agree": 2, "disagree": 0}, "on_each_pair's_order": {"agree": 1, "disagree": 0}, "mean_difference": 0.026, "mean_absolute_difference_as_percent_of_the_mean_size": 2.2, "mean_absolute_difference_in_changes_between_members_as_percent_of_their_mean_size": 6.0}, "PBEsol against r²SCAN+rVV10": {"on_each_member's_sign": {"agree": 2, "disagree": 0}, "on_each_pair's_order": {"agree": 1, "disagree": 0}, "mean_difference": -0.025, "mean_absolute_difference_as_percent_of_the_mean_size": 2.1, "mean_absolute_difference_in_changes_between_members_as_percent_of_their_mean_size": 48.0}, "LDA against r²SCAN+rVV10": {"on_each_member's_sign": {"agree": 2, "disagree": 0}, "on_each_pair's_order": {"agree": 1, "disagree": 0}, "mean_difference": -0.184, "mean_absolute_difference_as_percent_of_the_mean_size": 15.4, "mean_absolute_difference_in_changes_between_members_as_percent_of_their_mean_size": 53.0}, "one-shot HSE06 against r²SCAN+rVV10": {"on_each_member's_sign": {"agree": 2, "disagree": 0}, "on_each_pair's_order": {"agree": 1, "disagree": 0}, "mean_difference": -0.066, "mean_absolute_difference_as_percent_of_the_mean_size": 5.5, "mean_absolute_difference_in_changes_between_members_as_percent_of_their_mean_size": 50.0}}}, {"quantity": "the segregation energy from the middle to the bottom layer, in eV for each atom of the first-named dopant", "methods_and_checks": ["Single points, in VASP unless another code is named, on r²SCAN+rVV10 structures that the learned potential PET-MAD searched, at 0 K with static nuclei. One-shot HSE06 is HSE06's energy and levels on r²SCAN+rVV10's orbitals, without self-consistency. Each member is in the lowest form that was found to keep its phase and its dopants' depth, and their sites in those needn't be alike. r²SCAN+rVV10's segregation energies, against 4 estimated from annealed surfaces (Y in ZrO2 and Al2O3, Ca in MgO and Mg in Al2O3): 143% off on average (our mark is 50%), and 3 are too large in size; 4 of 4 have the right sign. This missed our marks. Their trends across dopants, and the solution energies, are unchecked. A search with twice the effort, from another seed, found a lower form, by over 0.05 eV a cell, in 3 of 35 of the dopants' depths that keep their phase. The largest gain was 1.05 eV a cell, or 70% of their mean solution energy."], "members": [{"member": "HfO2", "note": "Its record lists doubts. Its top is the polarisation's negative face.", "r²SCAN+rVV10": -1.446, "r²SCAN": -1.425, "PBEsol": -1.379, "LDA": -1.411, "one-shot HSE06": -1.502}, {"member": "ZrO2", "note": "Its record lists doubts. Its top is the polarisation's negative face.", "r²SCAN+rVV10": -1.231, "r²SCAN": -1.201, "PBEsol": -1.155, "LDA": -1.239, "one-shot HSE06": -1.293}], "agreement": {"margin": 0.03, "all methods": {"on_each_member's_sign": {"agree": 2, "disagree": 0}, "on_each_pair's_order": {"agree": 1, "disagree": 0}}, "r²SCAN against r²SCAN+rVV10": {"on_each_member's_sign": {"agree": 2, "disagree": 0}, "on_each_pair's_order": {"agree": 1, "disagree": 0}, "mean_difference": 0.0255, "mean_absolute_difference_as_percent_of_the_mean_size": 1.9, "mean_absolute_difference_in_changes_between_members_as_percent_of_their_mean_size": 4.2}, "PBEsol against r²SCAN+rVV10": {"on_each_member's_sign": {"agree": 2, "disagree": 0}, "on_each_pair's_order": {"agree": 1, "disagree": 0}, "mean_difference": 0.0715, "mean_absolute_difference_as_percent_of_the_mean_size": 5.3, "mean_absolute_difference_in_changes_between_members_as_percent_of_their_mean_size": 4.2}, "LDA against r²SCAN+rVV10": {"on_each_member's_sign": {"agree": 2, "disagree": 0}, "on_each_pair's_order": {"agree": 1, "disagree": 0}, "mean_difference": 0.0135, "mean_absolute_difference_as_percent_of_the_mean_size": 1.6, "mean_absolute_difference_in_changes_between_members_as_percent_of_their_mean_size": 20.0}, "one-shot HSE06 against r²SCAN+rVV10": {"on_each_member's_sign": {"agree": 2, "disagree": 0}, "on_each_pair's_order": {"agree": 1, "disagree": 0}, "mean_difference": -0.059, "mean_absolute_difference_as_percent_of_the_mean_size": 4.4, "mean_absolute_difference_in_changes_between_members_as_percent_of_their_mean_size": 2.8}}}, {"quantity": "the solution energy in the middle, against the dopants' and the host's own compounds and free H2O at 0 K, in eV for each atom of the first-named dopant", "methods_and_checks": ["Single points, in VASP unless another code is named, on r²SCAN+rVV10 structures that the learned potential PET-MAD searched, at 0 K with static nuclei. One-shot HSE06 is HSE06's energy and levels on r²SCAN+rVV10's orbitals, without self-consistency. Each member is in the lowest form that was found to keep its phase and its dopants' depth, and their sites in those needn't be alike. r²SCAN+rVV10's segregation energies, against 4 estimated from annealed surfaces (Y in ZrO2 and Al2O3, Ca in MgO and Mg in Al2O3): 143% off on average (our mark is 50%), and 3 are too large in size; 4 of 4 have the right sign. This missed our marks. Their trends across dopants, and the solution energies, are unchecked. A search with twice the effort, from another seed, found a lower form, by over 0.05 eV a cell, in 3 of 35 of the dopants' depths that keep their phase. The largest gain was 1.05 eV a cell, or 70% of their mean solution energy."], "members": [{"member": "HfO2", "note": "Its record lists doubts. Its top is the polarisation's negative face.", "r²SCAN+rVV10": 1.036, "r²SCAN": 1.035, "PBEsol": 0.943, "LDA": 0.843, "one-shot HSE06": 1.108}, {"member": "ZrO2", "note": "Its record lists doubts. Its top is the polarisation's negative face.", "r²SCAN+rVV10": 0.973, "r²SCAN": 0.97, "PBEsol": 0.894, "LDA": 0.817, "one-shot HSE06": 1.059}], "agreement": {"margin": 0.03, "all methods": {"on_each_member's_sign": {"agree": 2, "disagree": 0}, "on_each_pair's_order": {"agree": 0, "disagree": 0, "too_close_to_tell": 1}}, "r²SCAN against r²SCAN+rVV10": {"on_each_member's_sign": {"agree": 2, "disagree": 0}, "on_each_pair's_order": {"agree": 1, "disagree": 0}, "mean_difference": -0.002, "mean_absolute_difference_as_percent_of_the_mean_size": 0.2, "mean_absolute_difference_in_changes_between_members_as_percent_of_their_mean_size": 3.2}, "PBEsol against r²SCAN+rVV10": {"on_each_member's_sign": {"agree": 2, "disagree": 0}, "on_each_pair's_order": {"agree": 1, "disagree": 0}, "mean_difference": -0.086, "mean_absolute_difference_as_percent_of_the_mean_size": 8.6, "mean_absolute_difference_in_changes_between_members_as_percent_of_their_mean_size": 22.2}, "LDA against r²SCAN+rVV10": {"on_each_member's_sign": {"agree": 2, "disagree": 0}, "on_each_pair's_order": {"agree": 0, "disagree": 0, "too_close_to_tell": 1}, "mean_difference": -0.175, "mean_absolute_difference_as_percent_of_the_mean_size": 17.4, "mean_absolute_difference_in_changes_between_members_as_percent_of_their_mean_size": 58.7}, "one-shot HSE06 against r²SCAN+rVV10": {"on_each_member's_sign": {"agree": 2, "disagree": 0}, "on_each_pair's_order": {"agree": 1, "disagree": 0}, "mean_difference": 0.079, "mean_absolute_difference_as_percent_of_the_mean_size": 7.9, "mean_absolute_difference_in_changes_between_members_as_percent_of_their_mean_size": 22.2}}}, {"quantity": "the solution energy in the top layer, against the dopants' and the host's own compounds and free H2O at 0 K, in eV for each atom of the first-named dopant", "methods_and_checks": ["Single points, in VASP unless another code is named, on r²SCAN+rVV10 structures that the learned potential PET-MAD searched, at 0 K with static nuclei. One-shot HSE06 is HSE06's energy and levels on r²SCAN+rVV10's orbitals, without self-consistency. Each member is in the lowest form that was found to keep its phase and its dopants' depth, and their sites in those needn't be alike. r²SCAN+rVV10's segregation energies, against 4 estimated from annealed surfaces (Y in ZrO2 and Al2O3, Ca in MgO and Mg in Al2O3): 143% off on average (our mark is 50%), and 3 are too large in size; 4 of 4 have the right sign. This missed our marks. Their trends across dopants, and the solution energies, are unchecked. A search with twice the effort, from another seed, found a lower form, by over 0.05 eV a cell, in 3 of 35 of the dopants' depths that keep their phase. The largest gain was 1.05 eV a cell, or 70% of their mean solution energy."], "members": [{"member": "HfO2", "note": "Its record lists doubts. Its top is the polarisation's negative face.", "r²SCAN+rVV10": -0.213, "r²SCAN": -0.185, "PBEsol": -0.308, "LDA": -0.564, "one-shot HSE06": -0.182}, {"member": "ZrO2", "note": "Its record lists doubts. Its top is the polarisation's negative face.", "r²SCAN+rVV10": -0.176, "r²SCAN": -0.156, "PBEsol": -0.304, "LDA": -0.543, "one-shot HSE06": -0.181}], "agreement": {"margin": 0.03, "all methods": {"on_each_member's_sign": {"agree": 2, "disagree": 0}, "on_each_pair's_order": {"agree": 0, "disagree": 0, "too_close_to_tell": 1}}, "r²SCAN against r²SCAN+rVV10": {"on_each_member's_sign": {"agree": 2, "disagree": 0}, "on_each_pair's_order": {"agree": 0, "disagree": 0, "too_close_to_tell": 1}, "mean_difference": 0.024, "mean_absolute_difference_as_percent_of_the_mean_size": 12.3, "mean_absolute_difference_in_changes_between_members_as_percent_of_their_mean_size": 21.6}, "PBEsol against r²SCAN+rVV10": {"on_each_member's_sign": {"agree": 2, "disagree": 0}, "on_each_pair's_order": {"agree": 0, "disagree": 0, "too_close_to_tell": 1}, "mean_difference": -0.112, "mean_absolute_difference_as_percent_of_the_mean_size": 57.3, "mean_absolute_difference_in_changes_between_members_as_percent_of_their_mean_size": 89.2}, "LDA against r²SCAN+rVV10": {"on_each_member's_sign": {"agree": 2, "disagree": 0}, "on_each_pair's_order": {"agree": 0, "disagree": 0, "too_close_to_tell": 1}, "mean_difference": -0.359, "mean_absolute_difference_as_percent_of_the_mean_size": 184.6, "mean_absolute_difference_in_changes_between_members_as_percent_of_their_mean_size": 43.2}, "one-shot HSE06 against r²SCAN+rVV10": {"on_each_member's_sign": {"agree": 2, "disagree": 0}, "on_each_pair's_order": {"agree": 0, "disagree": 0, "too_close_to_tell": 1}, "mean_difference": 0.013, "mean_absolute_difference_as_percent_of_the_mean_size": 9.3, "mean_absolute_difference_in_changes_between_members_as_percent_of_their_mean_size": 97.3}}}, {"quantity": "the change in the top's vacuum level over the bottom's, with the dopants in the top layer, in eV", "methods_and_checks": ["Single points, in VASP unless another code is named, on r²SCAN+rVV10 structures that the learned potential PET-MAD searched, at 0 K with static nuclei. One-shot HSE06 is HSE06's energy and levels on r²SCAN+rVV10's orbitals, without self-consistency. Each member is in the lowest form that was found to keep its phase and its dopants' depth, and their sites in those needn't be alike. It hasn't been checked against measurements. A search with twice the effort, from another seed, found a lower form, by over 0.05 eV a cell, in 3 of 35 of the dopants' depths that keep their phase. The largest gain was 1.05 eV a cell, or 70% of their mean solution energy. With hydrogen on the faces, the levels depend on which of several nearly tied arrangements is lowest. In 33 of our first 94 watered films with several forms, those within 0.1 eV of each other differed by over 0.5 eV in the vacuum's step, and by up to 1.9 eV, or 30% of an ionisation energy. A doped film often has several nearly tied forms, and which is lowest can change the vacuum's step by 1 eV, or as much as its whole size."], "members": [{"member": "HfO2", "note": "Its record lists doubts. Its top is the polarisation's negative face.", "r²SCAN+rVV10": 0.76, "r²SCAN": 0.76, "PBEsol": 0.74, "LDA": 0.74}, {"member": "ZrO2", "note": "Its record lists doubts. Its top is the polarisation's negative face.", "r²SCAN+rVV10": 0.72, "r²SCAN": 0.73, "PBEsol": 0.7, "LDA": 0.71}], "agreement": {"margin": 0.05, "all methods": {"on_each_member's_sign": {"agree": 2, "disagree": 0}, "on_each_pair's_order": {"agree": 0, "disagree": 0, "too_close_to_tell": 1}}, "r²SCAN against r²SCAN+rVV10": {"on_each_member's_sign": {"agree": 2, "disagree": 0}, "on_each_pair's_order": {"agree": 0, "disagree": 0, "too_close_to_tell": 1}, "mean_difference": 0.005, "mean_absolute_difference_as_percent_of_the_mean_size": 0.7, "mean_absolute_difference_in_changes_between_members_as_percent_of_their_mean_size": null}, "PBEsol against r²SCAN+rVV10": {"on_each_member's_sign": {"agree": 2, "disagree": 0}, "on_each_pair's_order": {"agree": 0, "disagree": 0, "too_close_to_tell": 1}, "mean_difference": -0.02, "mean_absolute_difference_as_percent_of_the_mean_size": 2.7, "mean_absolute_difference_in_changes_between_members_as_percent_of_their_mean_size": null}, "LDA against r²SCAN+rVV10": {"on_each_member's_sign": {"agree": 2, "disagree": 0}, "on_each_pair's_order": {"agree": 0, "disagree": 0, "too_close_to_tell": 1}, "mean_difference": -0.015, "mean_absolute_difference_as_percent_of_the_mean_size": 2.0, "mean_absolute_difference_in_changes_between_members_as_percent_of_their_mean_size": null}}}]}